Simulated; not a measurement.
{"formula": "YRu3Si2", "space_group": "P6/mmm", "property": "orbital make-up of the electronic states", "method": {"name": "r²SCAN, with Löwdin's projections of the states", "program": "our DFT code", "known_error": "In our tests on 61 crystals, our DFT code and VASP agreed within 0.05 eV on a centre and 1 point on a share nine times in ten, but another choice of orbitals often changes a share by 10 to 60% of itself, and typically moves a centre by 0.1 eV, or by 0.3 for an early metal's d and 0.7 for a metal's p."}, "notes": ["Our DFT code projects the states on free atoms' orbitals, made orthogonal by Löwdin's method, and our own script averages over energy, so counts and shares are approximate.", "A shell's centre is the mean energy of the middle 80% of its filled states, over all its element's atoms, and its marks are the means around their 10% and 90% points. Its count includes its share of the bonds, so a formally empty shell has one too.", "Energies are from the Fermi level, and states are counted down to −12 eV, or −17 for Y 4d and Si 3p. A shell may have gaps between its marks, so its centre is a mean and needn't be a level. Weight in a distant band can pull a mark far out, and the centre too.", "Densities of states are of both spins, and are converged to about 5%, except beside narrow peaks and in dips. Those at the Fermi level are averaged over about 0.1 eV, so beside a steep edge they take in its tail.", "The rest of the states lies in shells that aren't named, such as most elements' outer s, or in no orbital, as between the atoms. Most metals' empty p shells aren't projected on, so their neighbours' counts and shares take in part of that weight.", "The d shell of Y is wide enough to take in part of the neighbours' states, so its weight in the filled states and at the Fermi level can be too high."], "caution": "The crystal's structure or ground state is in some doubt; see the notes after the results.", "structure": {"cell": {"a": 5.52, "c": 3.63}, "sites": [["Y", "1a", 0, 0, 0], ["Ru", "3g", 0.5, 0, 0.5], ["Si", "2c", "1/3", "2/3", 0]], "relaxed_in": "r²SCAN", "starting_structure": "a calculated one from the Materials Project"}, "values": {"filled_shells": {"Y 4d": {"electrons_per_atom": 1.9, "centre_eV": -2.27, "lower_mark_eV": -6.6, "upper_mark_eV": -0.5}, "Ru 4d": {"electrons_per_atom": 7.5, "centre_eV": -2.5, "lower_mark_eV": -5.4, "upper_mark_eV": -0.6}, "Si 3p": {"electrons_per_atom": 2.6, "centre_eV": -4.0, "lower_mark_eV": -6.1, "upper_mark_eV": -1.3}}, "states_at_the_fermi_level_per_eV_per_atom": 0.59, "mean_states_per_eV_per_atom_in_ranges_from_the_fermi_level": {"−1.5 to 0 eV": 1.02, "−0.3 to 0 eV": 0.72, "0 to 0.3 eV": 0.58, "0 to 1.5 eV": 0.41}, "shares_at_the_fermi_level_percent": {"Ru 4d": 71, "Si 3p": 11, "Y 4d": 10, "the rest": 8}, "states_at_the_fermi_level_per_eV_per_atom_of_its_element": {"Y 4d": 0.35, "Ru 4d": 0.84, "Si 3p": 0.19}}, "ground_state": {"method": "r²SCAN", "program": "our DFT code", "energy_above_hull_meV_per_atom": 113, "magnetic_order": "ferromagnetic", "kind_of_order_is_decided_in_this_method": false}, "notes_on_the_results": {"notes": ["Within 1.5 eV of the Fermi level the density of states, per eV and atom and averaged over about 0.1 eV, is highest (1.25) at −0.85 eV. Within 1.5 eV of the Fermi level it is lowest (0.27) at +1.20 eV.", "The remaining notes are on the crystal's structure and ground state.", "The magnetic order is undecided, since the lowest states are too close to rank with confidence. DFT often gives a metal weak moments that the real one lacks, so this one's may not be real.", "The ground state leaves out spin–orbit coupling, which is strong on Ru, and can change or remove the moments, and with them the order and any gap."]}, "run_times": {"this_property": ["Our DFT code, r²SCAN single point with density of states (6 atoms, 640 k-points, 3,528-point k-mesh for the density of states, spin-polarised): 16 s on 16 vCPUs (AMD EPYC)."]}}